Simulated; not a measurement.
{"formula": "TlIn5S7", "space_group": "P2_1/m", "property": "electric field gradients and quadrupole couplings", "method": {"name": "r²SCAN", "program": "dft", "known_error": "In our tests on 74 crystals, 83 quadrupole couplings of various elements lay typically 10% from the measured ones, and within 25% four times in five, though small ones can be far off."}, "notes": ["The gradients are for atoms at rest. Vzz is the tensor's principal value of largest size. A coupling is the size of eQVzz/h, for the isotope's tabulated quadrupole moment Q (Stone, IAEA, INDC(NDS)-0833, 2021). A site's number counts its element's sites in the structure's order.", "Spin–orbit coupling is left out, which can move the gradients at and beside Tl and In. In our tests it moved some heavy elements' by next to nothing, and Bi's in Bi₂Se₃ by over half.", "We haven't compared a gradient at Tl with measurement, so the known error doesn't cover it."], "caution": "Some of these results are doubtful; see the notes after them.", "values": {"sites": {"Tl": {"Vzz_1e21_V_per_m2": 5.47, "asymmetry": 0.19}, "In1": {"Vzz_1e21_V_per_m2": -12.1, "asymmetry": 0.35, "Vzz_axis": "towards a neighbouring S", "isotope": "115In", "quadrupole_coupling_size_MHz": 226, "highest_NQR_line_MHz": 37.4}, "In2": {"Vzz_1e21_V_per_m2": -16.9, "asymmetry": 0.28, "Vzz_axis": "towards a neighbouring In", "isotope": "115In", "quadrupole_coupling_size_MHz": 316, "highest_NQR_line_MHz": 52.4}, "In3": {"Vzz_1e21_V_per_m2": 3.93, "asymmetry": 0.21, "Vzz_axis": "at 50° to its shortest bond (to S)", "isotope": "115In", "quadrupole_coupling_size_MHz": 73.3, "highest_NQR_line_MHz": 12.2}, "In4": {"Vzz_1e21_V_per_m2": -15.5, "asymmetry": 0.54, "Vzz_axis": "towards a neighbouring In", "isotope": "115In", "quadrupole_coupling_size_MHz": 290, "highest_NQR_line_MHz": 47.1}, "In5": {"Vzz_1e21_V_per_m2": -3.31, "asymmetry": 0.87, "Vzz_axis": "towards a neighbouring S", "isotope": "115In", "quadrupole_coupling_size_MHz": 61.7, "highest_NQR_line_MHz": 9.63}, "S1": {"Vzz_1e21_V_per_m2": -6.33, "asymmetry": 0.08, "isotope": "33S", "quadrupole_coupling_size_MHz": 10.6, "highest_NQR_line_MHz": 5.31}, "S2": {"Vzz_1e21_V_per_m2": -2.95, "asymmetry": 0.87, "isotope": "33S", "quadrupole_coupling_size_MHz": 4.95, "highest_NQR_line_MHz": 2.77}, "S3": {"Vzz_1e21_V_per_m2": -4.34, "asymmetry": 0.38, "isotope": "33S", "quadrupole_coupling_size_MHz": 7.29, "highest_NQR_line_MHz": 3.73}, "S4": {"Vzz_1e21_V_per_m2": -2.87, "asymmetry": 0.98, "isotope": "33S", "quadrupole_coupling_size_MHz": 4.81, "highest_NQR_line_MHz": 2.76}, "S5": {"Vzz_1e21_V_per_m2": -4.15, "asymmetry": 0.6, "isotope": "33S", "quadrupole_coupling_size_MHz": 6.96, "highest_NQR_line_MHz": 3.68}, "S6": {"Vzz_1e21_V_per_m2": 3.76, "asymmetry": 0.08, "isotope": "33S", "quadrupole_coupling_size_MHz": 6.31, "highest_NQR_line_MHz": 3.16}, "S7": {"Vzz_1e21_V_per_m2": -3.07, "asymmetry": 0.82, "isotope": "33S", "quadrupole_coupling_size_MHz": 5.15, "highest_NQR_line_MHz": 2.85}}}, "structure": {"cell": {"a": 9.16, "b": 3.91, "c": 17.581, "beta": 102.28}, "sites": [["Tl", "2e", 0.0254, 0.25, 0.2244], ["In", "2e", 0.1719, 0.25, 0.0322], ["In", "2e", 0.433, 0.25, 0.3804], ["In", "2e", 0.4742, 0.25, 0.8984], ["In", "2e", 0.6806, 0.25, 0.3123], ["In", "2e", 0.8551, 0.25, 0.5454], ["S", "2e", 0.2642, 0.25, 0.7704], ["S", "2e", 0.335, 0.25, 0.5052], ["S", "2e", 0.386, 0.25, 0.1496], ["S", "2e", 0.6695, 0.25, 0.0332], ["S", "2e", 0.7444, 0.25, 0.6707], ["S", "2e", 0.9421, 0.25, 0.4108], ["S", "2e", 0.9639, 0.25, 0.9122]], "relaxed_in": "r²SCAN", "starting_structure": "a measured one from the Crystallography Open Database"}, "ground_state": {"method": "r²SCAN", "program": "dft", "energy_above_hull_meV_per_atom": 0, "magnetic_order": "none"}, "notes_on_the_results": {"notes": ["By Löwdin's projections, In1's p orbital along the axis of Vzz holds 0.54 electrons, and the two across it 0.49 each on average; In2's p orbital along the axis of Vzz holds 0.67 electrons, and the two across it 0.45 each on average; In4's p orbital along the axis of Vzz holds 0.66 electrons, and the two across it 0.44 each on average. These counts move charge from anions to cations, so they compare only between sites with like neighbours, and to about 0.03 electron. In our tests such counts followed large changes of a gradient, but not always those of about 10%.", "Where the asymmetry is near 1, Vzz's sign and axis say little.", "The remaining notes are on the crystal's structure and ground state.", "Without spin–orbit coupling, a narrow gap in r²SCAN of a compound of Sb, Te, Hg or Tl can be too wide as well as too narrow."]}, "run_times": {"this_property": ["r²SCAN single point with electric field gradients (26 atoms, 72 k-points): 14 s on 16 vCPUs (AMD EPYC).", "r²SCAN single point (26 atoms, 72 k-points): 26 s on 16 vCPUs (AMD EPYC).", "Together these used 11 vCPU-minutes."]}}